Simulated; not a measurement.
{"formula": "MgC2O4·2H2O", "space_group": "Fddd", "property": "relaxed structure and formation energy", "method": {"name": "r²SCAN+rVV10", "program": "dft", "known_error": "On molecular and organic crystals with hydrogen in our tests, none with a Hubbard U, it put 14 formation energies 0.1 eV per atom below their measured enthalpies, and made volumes 5% too small, on average. Its competing phases and elements may have used one too. Put on one zero, their energies agreed within 0.13 meV per atom in nine of ten, but about one magnetic run in fifty ended in another state."}, "notes": ["The hull is built from a list of measured and predicted phases of these elements, in the same method. Most of those were relaxed by a learned potential and then loosely by DFT, which in a few left the potential's cell as it was.", "The formation energy leaves out zero-point energy, which matters with so much hydrogen.", "A label such as O1 counts that element's sites, in the structure's order.", "The formation energy is relative to hcp Mg, H₂ molecules, graphite and O₂ molecules.", "Our list of phases has no other structure of this formula, so none was compared.", "The gap in r²SCAN+rVV10 is typically 20 to 30% too narrow, by our tests."], "values": {"formation_energy_eV_per_atom": -1.482, "energy_above_hull_meV_per_atom": 40, "cohesive_energy_eV_per_atom": 4.84, "band_gap_eV": 4.26, "gap_is_direct": false, "least_direct_gap_eV": 4.42, "density_g_per_cm3": 1.95, "volume_Å3_per_atom": 9.7, "magnetic_order": "none", "dimensions_of_bonding": 1, "is_polar": false, "nearest_neighbours_Å": {"H–O": 0.98, "C–O": 1.25, "Mg–O": 2.04}, "neighbours": {"Mg": "6 O (2 at 2.04 and 4 at 2.07 Å) [MgO₆ octahedron, angles 81 to 99°]", "H": "1 O at 0.98 Å, facing 1 O at 1.76 Å (O–H···O 162°)", "C": "2 O at 1.25 Å (127° apart) and 1 C at 1.56 Å", "O1": "2 H at 0.98 Å (111° apart) and 1 Mg at 2.04 Å", "O2": "1 C at 1.25 Å and 1 Mg at 2.07 Å"}, "lowest_mixture_of_other_formulas": [{"formula": "H2O", "space_group": "R-3", "share_of_atoms": 0.462, "formation_energy_eV_per_atom": -1.067, "structure_is_from": "the Materials Project"}, {"formula": "MgCO3", "space_group": "R-3c", "share_of_atoms": 0.385, "formation_energy_eV_per_atom": -2.26, "structure_is_from": "the Materials Project"}, {"formula": "CO2", "space_group": "Pa-3", "share_of_atoms": 0.115, "formation_energy_eV_per_atom": -1.384, "structure_is_from": "the Materials Project"}, {"formula": "C", "share_of_atoms": 0.038}], "energy_above_that_mixture_meV_per_atom": 40}, "measured": ["Measured at 290 K: a = 5.394 Å, b = 12.691 Å and c = 15.399 Å (Chen et al., Acta Crystallographica E, 2008; COD 2218789). The relaxed volume is 4.3% smaller. In the measured cell, the relaxed fractional coordinates put every atom but H within 0.06 Å of its measured place, and every H within 0.20 Å. A measured place of H is often rough, above all where it was found with X-rays, which hardly see H and put it too near the atom that it is bonded to.", "Measured: volume 10.14 Å³/atom (290 K, diffraction)."], "structure": {"origin_choice": 2, "cell": {"a": 5.388, "b": 12.239, "c": 15.294}, "sites": [["Mg", "8a", 0.125, 0.125, 0.125], ["H", "32h", 0.1054, 0.3366, 0.0728], ["C", "16g", 0.125, 0.125, 0.574], ["O", "16f", 0.125, 0.2915, 0.125], ["O", "32h", 0.0828, 0.3723, 0.7872]], "relaxed_in": "r²SCAN+rVV10", "before_relaxation": {"source": "a measured one from the Crystallography Open Database", "space_group": "Fddd", "origin_choice": 2, "cell": {"a": 5.394, "b": 12.691, "c": 15.399}, "sites": [["Mg", "8a", 0.125, 0.125, 0.125], ["H", "32h", 0.101, 0.328, 0.0835], ["C", "16g", 0.125, 0.125, 0.5741], ["O", "16f", 0.125, 0.2869, 0.125], ["O", "32h", 0.0822, 0.3737, 0.7878]]}}, "notes_on_the_results": {"notes": ["DFT reaches this structure both by itself and after a learned potential has taken the relaxation's first steps. No distortion of lower symmetry was looked for, except any that an order of spins or orbitals brings, so the crystal may be unstable against one.", "The strongest bonds, judged by their lengths, form chains, and the shortest contact between those is H–O at 1.76 Å. Between atoms other than H it is O–O at 2.71 Å.", "The relaxed crystal is itself among the listed phases, and the Materials Project or the COD lists a sample in its space group.", "No moments survive from a start with parallel spins.", "The band gap is indirect, from a point near k = (0.58, 0, 0) to Γ. The least direct gap lies at a point near k = (0.32, 1, 1). Here k is in the reciprocal axes of the conventional cell."]}, "run_times": {"relaxation_and_ground_state": ["r²SCAN+rVV10 single point, 2 runs (26 atoms, 45 k-points, spin-polarised): 5 to 7 s each on 16 vCPUs (AMD EPYC).", "r²SCAN+rVV10 relaxation, 4 runs (26 atoms): from 7 s (24 k-points, 7 steps) to 13 s (45 k-points, 10 steps) on 16 vCPUs (AMD EPYC), summing to 37 s.", "r²SCAN+rVV10 single point with band energies (26 atoms, 45 k-points, bands at 59 k-points): 7 s on 16 vCPUs (AMD EPYC).", "r²SCAN+rVV10 single point with band energies, 2 runs (26 atoms, 45 k-points): 10 s (bands at 10 k-points) and 11 s (bands at 12 k-points) on 4 vCPUs (AMD EPYC).", "Together these used 16 vCPU-minutes."]}}